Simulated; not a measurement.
{"material": "amorphous SiO₂/largely crystalline HfO₂ with an oxide layer of 75% Sc and 25% Sm", "family": "dipole layers between amorphous silica and largely crystalline hafnia", "design": {"dopant": "Sm", "codopant": "Sc", "share": 75}, "added_cations_1e14_per_cm2": {"Sc": 5.44, "Sm": 1.81}, "method": "Learned potentials made this structure. NEP89 quenched the two films, and PET-MAD relaxed them, and then, with every mass set to 25 u, melted the middle of the stack at 5000 K, held it at 3200 K for 4.5 ps, cooled it to 1400 K in 9 ps and then to 100 K, and relaxed it. r²SCAN in our DFT code at 500 eV (PAW, Γ point, dipole correction) then relaxed it for up to 12 steps, towards 0.12 eV/Å. Atoms tagged 0 stayed where the potentials put them, and those tagged 2 moved as one body. The undoped stacks' and crystalline oxides' values were calculated beforehand in our DFT code, with the same PAW files. A threshold shift is the vacuum step of a blank, which is the same stack with a layer of HfO₂, less this stack's. The learned potential is poor for open 4f shells, so it melted Y in place of Sm, and only the DFT relaxation tells the two apart. There Sm is trivalent, with its 4f electrons held in the core, so their levels are left out of the gap.", "check_against_measurements": "This method missed its check: for six elements, differences between mean shifts were 0.32 V off, where 0.25 was allowed and predicting no change gives 0.44. That supports a large change's direction, and not its size. The other quantities are unchecked. Measured with Sc alone, in other stacks: −0.05 V for a whole film of its oxide, with fixed charge taken out (Adachi et al., ECS Transactions 11(4), 157, 2007). No measured shift was compared for Sm.", "limits": "There is no silicon channel, gate metal or fixed charge, and the layer was put at the interface by hand. The potentials have no explicit long-range electrostatics. PET-MAD's energies favour large dipoles more than r²SCAN's do, so it probably exaggerates differences between layers. The slab's free faces can set its gap. The melt's height is fixed by an assumed volume for each oxide, which the added thickness mostly repeats.", "note": "This is one small glass. Its step scatters from glass to glass by 0.6 to 1.2 V, depending on the layer, so only the mean of many is a prediction. A state's shares are as our DFT code divides it among the atoms, and another division would give other shares.", "caution": "Some of these results are doubtful; see the notes after them.", "zero_of_the_shifts": "The blank only adds HfO₂ to HfO₂, which should shift nothing, yet its vacuum step lies 0.26 ± 0.05 V from that of the stack with no layer, for an unknown cause. So the zero of these shifts is unsure by about that much, and those from the blank were mostly more negative than the measured ones. This layer's mean shift is negative from the blank and positive from the stack with no layer, so the calculation doesn't show which way it moves a threshold.", "threshold_shift_of_all_cells_V": {"mean": -0.193, "standard_error": 0.064, "cells": 128, "mean_from_the_stack_with_no_layer": 0.072}, "r2SCAN": {"vacuum_step_hafnia_less_silica_eV": 0.975, "slab_gap_eV": 2.696, "highest_filled_state_shares": {"O": 0.96, "Si": 0.0, "Hf": 0.04, "Sc": 0.0, "Sm": 0.0}, "lowest_empty_state_shares": {"O": 0.39, "Si": 0.04, "Hf": 0.01, "Sc": 0.51, "Sm": 0.05}, "threshold_shift_V": -2.12, "largest_force_left_eV_per_angstrom": 0.116, "dopants": {"Sc": {"effective_coordination_number": 4.46, "oxygen_bond_angstrom": 2.044, "share_of_its_oxygens_on_Si": 0.36, "share_of_its_oxygens_on_Hf": 0.59}, "Sm": {"effective_coordination_number": 5.06, "oxygen_bond_angstrom": 2.322, "share_of_its_oxygens_on_Si": 0.67, "share_of_its_oxygens_on_Hf": 0.33}}, "Si_O_Si_bridges": 41, "oxygens_on_one_Si": 14, "O_O_bonds": 0}, "structure_from_the_learned_potentials": {"cell_angstrom": [10.5, 10.5, 29.0], "elements": "O O O O O O O O O Si O O Si Si O Si Si Si O O O O O O O Si O O O O O Si O O O O O O O O O O Si Si Si O Si O O O Si O O O Si Si O O Si Si Si O Si O Si Si O O Si O Si Si O Hf O O Hf Hf Hf O O Hf Hf O O O O Hf O O O O Hf Hf Hf Hf Hf O O O O Hf Hf O O O Hf O Hf O O O Hf Hf O O Hf O O Hf O Hf O O O Hf Hf O O O O O O Hf O O O O O O O O O O O O Sc Sc O O Sm O O Sc O O Sc O O O Sm Sc O Sc", "tags": "01101110110101000101001000100111001000011100110111111101000100000100111121112212122111121122111111222112222212221121222222121221111122122212111111111111111111111111", "positions_angstrom": [[2.528, 2.356, 7.91], [4.356, 7.564, 12.764], [2.826, 8.59, 10.899], [9.384, 2.866, 5.637], [4.15, 2.404, 12.978], [1.097, 1.133, 12.856], [9.694, 9.018, 13.098], [5.701, 1.542, 8.295], [5.324, 1.744, 10.841], [1.83, 7.555, 10.12], [9.777, 0.232, 5.907], [1.944, 6.14, 10.895], [1.121, 2.605, 8.684], [8.329, 9.715, 12.274], [4.651, 5.591, 5.367], [5.046, 5.304, 8.522], [5.757, 1.38, 6.682], [9.916, 9.396, 9.887], [10.267, 6.33, 7.723], [8.552, 9.254, 10.729], [6.161, 8.542, 8.025], [0.676, 4.146, 8.527], [3.706, 1.467, 15.743], [8.3, 8.687, 6.355], [2.06, 7.514, 8.508], [2.782, 2.344, 6.291], [4.414, 10.215, 12.43], [6.246, 7.569, 5.582], [6.214, 5.723, 7.49], [7.356, 6.99, 9.784], [0.272, 8.053, 10.185], [7.943, 5.953, 10.865], [2.756, 3.814, 5.604], [6.211, 10.37, 6.208], [7.588, 2.545, 10.275], [10.495, 1.789, 7.843], [9.468, 9.701, 8.361], [2.093, 6.323, 6.198], [4.251, 1.66, 6.069], [5.466, 8.788, 10.566], [1.01, 2.507, 10.341], [7.086, 9.127, 13.045], [6.706, 8.83, 6.528], [8.045, 3.649, 6.224], [4.275, 8.767, 11.682], [6.81, 5.091, 11.593], [3.29, 5.213, 6.186], [8.789, 6.902, 14.562], [2.876, 1.03, 10.939], [4.817, 6.606, 9.436], [4.199, 1.221, 11.861], [5.527, 3.968, 9.336], [1.275, 4.515, 17.798], [8.78, 6.733, 11.998], [1.117, 7.121, 7.237], [8.133, 2.359, 11.836], [1.428, 1.684, 5.643], [7.371, 4.934, 5.395], [9.78, 4.975, 8.489], [1.304, 1.095, 11.264], [6.162, 5.963, 5.884], [6.855, 2.518, 6.247], [9.676, 9.382, 6.791], [8.59, 4.231, 7.664], [10.389, 1.69, 6.211], [5.978, 7.776, 9.433], [3.717, 4.89, 7.716], [0.492, 8.458, 6.545], [3.361, 1.016, 17.22], [9.221, 5.189, 10.027], [6.068, 2.452, 9.609], [9.629, 7.331, 13.23], [3.554, 9.152, 23.633], [4.321, 5.525, 16.085], [4.482, 1.643, 18.239], [4.63, 7.634, 15.871], [1.805, 2.751, 23.202], [1.805, 8.0, 23.2], [0.39, 2.641, 17.357], [7.056, 6.711, 23.569], [9.955, 3.077, 19.142], [3.554, 5.336, 22.102], [5.305, 7.999, 23.201], [10.484, 0.164, 19.912], [1.074, 1.632, 15.519], [7.462, 8.576, 16.168], [7.144, 0.158, 19.955], [0.058, 0.086, 22.102], [1.648, 8.179, 18.751], [8.729, 6.04, 17.708], [0.052, 3.902, 23.626], [5.304, 9.466, 21.813], [1.817, 10.057, 19.312], [5.457, 10.142, 18.999], [5.278, 6.268, 19.313], [0.386, 0.003, 14.642], [6.145, 2.714, 17.583], [5.43, 4.784, 17.673], [0.056, 6.712, 23.569], [3.556, 1.462, 23.575], [1.805, 4.215, 21.811], [9.191, 7.527, 16.441], [2.644, 8.121, 16.406], [8.807, 9.47, 21.809], [1.807, 1.489, 21.621], [8.808, 6.741, 21.615], [8.805, 2.749, 23.195], [0.056, 9.154, 23.626], [8.792, 1.377, 19.473], [7.052, 3.9, 23.622], [5.302, 1.487, 21.615], [7.056, 1.46, 23.566], [8.791, 4.836, 19.247], [1.782, 6.132, 19.122], [5.305, 6.738, 21.617], [8.964, 0.959, 14.73], [5.303, 2.75, 23.196], [8.804, 4.219, 21.807], [8.81, 1.49, 21.613], [0.054, 5.335, 22.1], [1.807, 6.737, 21.617], [7.055, 0.084, 22.1], [2.104, 4.366, 13.122], [3.555, 3.903, 23.628], [7.125, 2.922, 15.924], [7.054, 5.336, 22.1], [3.555, 0.085, 22.106], [2.65, 6.458, 15.005], [7.006, 5.5, 19.952], [5.513, 8.167, 18.883], [3.516, 5.543, 19.976], [3.638, 10.315, 20.009], [1.808, 9.464, 21.809], [8.806, 8.002, 23.197], [9.361, 1.224, 17.527], [3.555, 6.71, 23.572], [0.055, 1.461, 23.572], [5.302, 4.217, 21.806], [9.933, 9.43, 16.161], [7.055, 9.152, 23.626], [0.699, 7.041, 16.544], [10.146, 3.811, 15.774], [0.013, 5.586, 19.956], [7.479, 2.995, 18.985], [3.368, 9.868, 17.465], [3.244, 6.425, 17.622], [8.149, 0.021, 16.314], [2.635, 2.563, 14.442], [6.572, 0.58, 17.482], [5.548, 5.382, 14.406], [6.239, 7.701, 14.441], [0.382, 0.076, 10.44], [1.897, 1.296, 18.004], [5.689, 4.083, 12.914], [3.001, 4.05, 15.734], [8.485, 0.806, 12.096], [8.621, 2.884, 14.699], [9.404, 3.262, 12.303], [7.108, 2.764, 13.064], [0.538, 6.578, 13.175], [0.557, 4.525, 11.662], [2.582, 6.38, 13.053], [1.899, 9.263, 14.956], [1.2, 5.21, 15.893]]}, "structure_after_r2SCAN": {"cell_angstrom": [10.5, 10.5, 29.0], "elements": "O O O O O O O O O Si O O Si Si O Si Si Si O O O O O O O Si O O O O O Si O O O O O O O O O O Si Si Si O Si O O O Si O O O Si Si O O Si Si Si O Si O Si Si O O Si O Si Si O Hf O O Hf Hf Hf O O Hf Hf O O O O Hf O O O O Hf Hf Hf Hf Hf O O O O Hf Hf O O O Hf O Hf O O O Hf Hf O O Hf O O Hf O Hf O O O Hf Hf O O O O O O Hf O O O O O O O O O O O O Sc Sc O O Sm O O Sc O O Sc O O O Sm Sc O Sc", "tags": "01101110110101000101001000100111001000011100110111111101000100000100111121112212122111121122111111222112222212221121222222121221111122122212111111111111111111111111", "positions_angstrom": [[2.528, 2.356, 7.91], [4.348, 7.61, 12.676], [2.792, 8.673, 10.855], [9.384, 2.866, 5.637], [4.088, 2.454, 12.886], [1.097, 1.202, 12.792], [9.681, 9.057, 13.021], [5.701, 1.542, 8.295], [5.333, 1.74, 10.818], [1.826, 7.59, 10.111], [9.777, 0.232, 5.907], [2.002, 6.186, 10.861], [1.121, 2.605, 8.684], [8.325, 9.776, 12.221], [4.651, 5.591, 5.367], [5.046, 5.304, 8.522], [5.757, 1.38, 6.682], [9.908, 9.387, 9.885], [10.267, 6.33, 7.723], [8.529, 9.256, 10.689], [6.161, 8.542, 8.025], [0.676, 4.146, 8.527], [3.712, 1.602, 15.603], [8.3, 8.687, 6.355], [2.06, 7.514, 8.508], [2.782, 2.344, 6.291], [4.37, 10.259, 12.409], [6.246, 7.569, 5.582], [6.214, 5.723, 7.49], [7.332, 7.012, 9.784], [0.253, 8.036, 10.17], [7.913, 5.959, 10.855], [2.756, 3.814, 5.604], [6.211, 10.37, 6.208], [7.59, 2.571, 10.213], [10.495, 1.789, 7.843], [9.468, 9.701, 8.361], [2.093, 6.323, 6.198], [4.251, 1.66, 6.069], [5.427, 8.847, 10.514], [0.98, 2.49, 10.315], [7.053, 9.259, 12.978], [6.706, 8.83, 6.528], [8.045, 3.649, 6.224], [4.244, 8.832, 11.634], [6.78, 5.086, 11.556], [3.29, 5.213, 6.186], [8.806, 6.988, 14.529], [2.876, 1.044, 10.851], [4.807, 6.616, 9.419], [4.17, 1.25, 11.812], [5.5, 3.967, 9.327], [1.159, 4.666, 17.695], [8.74, 6.74, 11.991], [1.117, 7.121, 7.237], [8.088, 2.382, 11.791], [1.428, 1.684, 5.643], [7.371, 4.934, 5.395], [9.78, 4.975, 8.489], [1.31, 1.091, 11.217], [6.162, 5.963, 5.884], [6.855, 2.518, 6.247], [9.676, 9.382, 6.791], [8.59, 4.231, 7.664], [10.389, 1.69, 6.211], [5.96, 7.792, 9.435], [3.717, 4.89, 7.716], [0.492, 8.458, 6.545], [3.322, 1.169, 17.08], [9.189, 5.21, 10.0], [6.066, 2.46, 9.598], [9.626, 7.379, 13.183], [3.463, 9.339, 23.438], [4.203, 5.594, 15.996], [4.414, 1.822, 18.105], [4.566, 7.702, 15.782], [1.714, 2.938, 23.008], [1.715, 8.188, 23.006], [0.342, 2.788, 17.252], [6.966, 6.898, 23.375], [9.887, 3.216, 19.013], [3.463, 5.524, 21.908], [5.214, 8.187, 23.007], [10.39, 0.324, 19.721], [1.03, 1.729, 15.418], [7.426, 8.692, 16.094], [7.072, 0.312, 19.769], [-0.032, 0.274, 21.907], [1.637, 8.356, 18.581], [8.664, 6.122, 17.55], [-0.038, 4.089, 23.432], [5.213, 9.654, 21.619], [1.733, 10.228, 19.178], [5.37, 10.306, 18.852], [5.198, 6.441, 19.187], [0.338, 0.093, 14.594], [6.078, 2.868, 17.425], [5.35, 4.901, 17.536], [-0.035, 6.9, 23.374], [3.466, 1.649, 23.381], [1.715, 4.403, 21.616], [9.151, 7.673, 16.404], [2.606, 8.254, 16.336], [8.717, 9.658, 21.615], [1.716, 1.676, 21.426], [8.718, 6.929, 21.42], [8.714, 2.936, 23.001], [-0.035, 9.341, 23.432], [8.71, 1.522, 19.309], [6.962, 4.087, 23.428], [5.211, 1.675, 21.42], [6.966, 1.648, 23.372], [8.708, 4.958, 19.125], [1.694, 6.303, 19.006], [5.214, 6.926, 21.423], [8.91, 1.044, 14.581], [5.213, 2.937, 23.002], [8.714, 4.406, 21.613], [8.72, 1.678, 21.419], [-0.036, 5.523, 21.906], [1.717, 6.925, 21.423], [6.965, 0.271, 21.906], [2.206, 4.444, 13.048], [3.464, 4.09, 23.434], [7.054, 3.089, 15.758], [6.963, 5.523, 21.906], [3.464, 0.272, 21.912], [2.568, 6.564, 14.921], [6.924, 5.667, 19.771], [5.413, 8.334, 18.739], [3.433, 5.706, 19.807], [3.554, 10.498, 19.831], [1.717, 9.652, 21.614], [8.716, 8.19, 23.003], [9.276, 1.408, 17.348], [3.464, 6.898, 23.378], [-0.035, 1.648, 23.378], [5.212, 4.404, 21.612], [9.882, 9.589, 16.112], [6.965, 9.339, 23.432], [0.641, 7.198, 16.472], [10.126, 3.91, 15.607], [-0.081, 5.766, 19.784], [7.405, 3.148, 18.819], [3.356, 10.028, 17.299], [3.131, 6.524, 17.479], [8.064, 0.161, 16.179], [2.563, 2.659, 14.376], [6.481, 0.733, 17.308], [5.392, 5.379, 14.287], [6.237, 7.714, 14.367], [0.404, 0.048, 10.411], [1.852, 1.443, 17.851], [5.593, 4.054, 12.857], [2.852, 4.14, 15.683], [8.537, 0.849, 11.968], [8.586, 2.98, 14.585], [9.306, 3.321, 12.322], [7.012, 2.721, 12.972], [0.527, 6.62, 13.103], [0.548, 4.567, 11.662], [2.61, 6.45, 13.006], [1.836, 9.334, 14.839], [1.091, 5.356, 15.815]]}, "notes_on_the_results": {"known_limit": "Where our DFT code holds a lanthanide's 4f shell in the core, it uses pslibrary's PAW files with an added f projector. That projector was set by agreement with VASP, so a repeat in VASP isn't wholly independent. "}, "run_times": ["melt and quench of 2 cells with the learned potential PET-MAD, 64 runs (164 atoms): 2,531 to 5,647 s each on 4 vCPUs (AMD EPYC, Intel Xeon).", "r²SCAN relaxation in our DFT code, 128 runs (164 atoms): 131 to 772 s each on 16 vCPUs (AMD EPYC, Intel Xeon).", "HSE06 single point in our DFT code, 4 runs (164 atoms): 539 to 1,003 s each on 16 vCPUs (AMD EPYC, Intel Xeon)."]}